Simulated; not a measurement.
{"film": "W", "face": "W(110)", "precursor": "WCl5", "co_reactants": ["AlH3(N(CH3)3)"], "about": "A calculated cycle of thermal atomic layer deposition (ALD), in growth on one face of the film itself, so it says nothing of nucleation on another material. Its values are calculated, and use a measurement only where they say so. The precursor and the process may never have been tried, and volatility wasn't calculated. * marks an adsorbed species, (g) a gas and (s) a solid. Formulas show which atoms are joined, and no multiple bonds.", "caveat": "In rev-vdW-DF2's tests of this slab with Cl, CO and an adatom, a finer k-mesh than the energies' moved an energy of adsorption by up to 0.04 eV (2.1%), a wider cell (where the site was the same) by 0.010 eV (0.5%), and more held layers by 0.02 eV (0.8%), where the percentages are of those energies' mean size.", "series": ["Thermal ALD on W(110) with AlH3(N(CH3)3), in which the metal's precursor changes", "Thermal ALD on W(110) from WCl5, in which the co-reactant changes", "Thermal ALD from WCl5 and AlH3(N(CH3)3), in which the film or its face changes"], "conditions": "WCl5 at 10 Pa for 2 s, then AlH3(N(CH3)3) at 100 Pa for 10 s, each followed by 5 s in vacuum.", "method": {"slab": "The slab was cut from the crystal at rev-vdW-DF2's lattice (a = 3.172 Å), and is 6.7 Å thick, with its lowest 50% of atoms held.", "dft": "Plane-wave PAW DFT in our DFT code. Each adsorbed fragment and each step was calculated alone on a slab about 11 to 14 Å wide. Learned potentials proposed poses and paths, and rev-vdW-DF2 gave the structures and the adsorbates' harmonic vibrations. r²SCAN+rVV10, optB88-vdW and RPBE are single points on those. optB88-vdW is close kin to rev-vdW-DF2, so their agreement shows little. RPBE has no dispersion, and can leave a molecule unbound on those structures, which acts as a false barrier to its landing, so its kinetics means little for bulky precursors.", "network": "The steps were listed by rule: the loss of each ligand, the scissions of small fragments, chosen transfers of H and of ligands, and the ways to volatile products. A step outside that list may be faster. A metal complex or silane that any of our cycles doses is taken only in the pose in which it lands, even where a step makes it on the face. Some have a form that is lower by 0.2 to about 2 eV, so such a step can be far too slow. A larger ligand breaks down only by the one or two routes that a rough search with the learned potential PET-MAD found easiest, and takes H in one order. That choice matters: for one Ru precursor, adding other cycles' carbon fragments cut the growth 7 to 600 times, and the precursor's own deposition thousands of times. The co-reactant by itself runs on all this cycle's steps, which depend on the precursor's ligands, so its own deposit, and whether growth counts as self-limited, can differ greatly between cycles on one face.", "rates": "Harmonic transition-state theory, on the adsorbates' own modes less a saddle's lowest, with those under 50 cm⁻¹ raised to that, and ideal gases with their full entropy. There's no tunnelling, and equivalent paths count once. Diffusion and a molecule's landing in its adsorbed state are assumed to have no barrier. An atom joins or leaves a solid, with no barrier, as a bare adatom. On a flat face a lone one usually lies well above the solid, so the last ligand may leave more easily at a real step or island. A metal atom can also do so with one of the face's O, as at a kink, and in a further run with one halogen. Either can give etching, which may or may not be real. Where DFT's layers of a compound film's own elements, or of Al or Zn, gather into islands, atoms also pass straight between those and the solids, which can speed etching as well as growth, though a step's values are a lone adatom's. Other atoms first have to leave theirs.", "simulation": "Our own mean-field rate equations, with 15 sites a nm² and nothing fitted to measurements, ran from the clean face for up to 100 cycles. Residues can go on building up for thousands, so even a growth that isn't marked as still changing may later fall, or stop. By-products never return, one with a metal, Si or B but no C or H leaves no faster than its vapour pressure in that functional allows (where it isn't also a reactant, and the calculated solids and 100 Pa of O2 can make it up; RPBE's is often many powers of ten above the others', and can give false etching), and the face keeps its structure. In a cycle, residues stay on top and block the face, and a solid that their chemical potentials favour is only noted. The precursor was also run by itself, on the steps that all its cycles on this face share, and once more with its metal's carbides, nitrides, oxides and phosphides free to grow and one atomic layer of the film within reach. Any carbon of its own can also become graphite, with no barrier, in a third such run, and in no other. In those three its own O, and its N except on a nitride, are crowded as its other fragments are. No other solid has a surface of its own, so the model can miss the growth of an oxide that ends a real window. The cycles ended sooner only where they repeated exactly, or were very slow to integrate. Any others are marked as still changing if their deposit varied by over 5% plus 0.005 atoms a nm² in the last 30, unless they swing. A swing's mean can depend on the time steps. Bare foreign adatoms that are under 1e-20 a site name no solid, unless the face also holds islands of them, or bare carbon chains.", "crowding": "A fragment's binding weakens as in DFT's layers of it, or of one with the same two or more atoms other than H, and steeply beyond the densest, which a small cell can make too sharp for a large ligand. Any other, and NH3, is raised by the layer's spreading pressure times its van der Waals footprint, and if it's volatile by at most its binding. Any attraction in DFT's layers is left out, unless single atoms gather into islands. A gas with a calculated vapour pressure counts as volatile above 1e-4 Pa, a sharp switch that can itself start or stop the growth. Only this cycle's own layers lend their curves, so another cycle on this face may crowd the same fragment differently. A molecule that may lie on top of the layer takes almost no room, so one that evaporates slowly can pile up past a layer. A metal complex's saddle is raised as its reactants are, and any other by the mean of its two sides. There are no hydrogen bonds between unlike species, so NH3 and H2O are hindered too much. In 5678 of our rev-vdW-DF2 calculations of a fragment or a saddle in a layer of another, made after this rule was chosen, the mean rise was 0.52 eV, and 0.80 eV by this rule, whose mean error was 0.50 eV (77% of the rises' mean size). 40% of those layers were of O, CO, Cl or F, and 75% on pure metals. A full layer can jam, since a step's products need their whole size in it, which can give a false lack of growth. Growth can be very sensitive to those sizes: making one residue 7% smaller cut one cycle's a hundredfold, and giving fragments that differ only in H their own sizes, in place of one, moved some onsets by over 200 K, in several functionals alike. The model also assumes that H crowds only H, that bare metal atoms crowd only each other, that a co-reactant's own O, N, halogen, Si, B, Al or Zn species crowd only each other (but for O beside a halide or oxide precursor), and that all the rest crowd each other. In DFT's layers those groups do crowd each other. The assumption stands in for a real layer's defects and for reactions on top of it, so the groups' amounts can add up to more than a real face holds. One further run has a single group. Where a layer was calculated in two cells, and its lone fragment binds more strongly in the wider one than in the narrower, that gain is left out, as is any smaller repulsion. Once off its Al, the alane's amine is crowded with the precursor's residues, on its own layer's curve, but is raised by at most its binding."}, "checks_against_measurements": ["This model missed our pass mark against published processes (70% of each outcome right, and temperatures within 50 K, better than guessing their median and 75% in order). So did an earlier version, whose cases guided its changes. It ran at its own doses, on flat faces, and is fitted to no case, but wasn't built blind to any. Growth counted, self-limited or not, at any temperature that the paper tried, unless one foreign solid stayed favoured. The figures are rev-vdW-DF2's. Its new cases are too few for a pass. Of 6 processes that grew the metal, it grew it in 3, but all of those are just old cases with one more dose. In 6 that grew an oxide or a nitride, it grew no metal, but nothing else either. For 7 precursors, its temperatures of decomposition were a mean 219 K from the published ones (42% of the absolute temperature; +162 K with its sign), or 120 K (23%; +40 K) if their carbon can become graphite, against 85 K for guessing their median. Many of the published ones are only upper bounds, and one is disputed. On the old cases, which are no test of the changes, it grew the metal in 19 of the 24 that did (RPBE in 4, and rev-vdW-DF2 in 2 if every adsorbate crowds every other), and wrongly in 3 of the 11 that didn't. It was off by 78 K (16%; +58 K) in 18 lowest reported temperatures of growth, against 47 K for guessing, and by 267 K (50%; +255 K) in 8 of decomposition, or 126 K (24%; +37 K) with graphite, against 86 K. Temperatures outside 50 to 650 °C count as those ends, and without graphite 9 of the 15 precursors didn't decompose below 650 °C. Most of the processes that grew the metal burn the ligands of Ru, Rh or Ir, and none confirms the model's growth from a chloride, or of a silicide or an aluminide.", "The model also missed our pass mark on published processes for Co, Cu, Ni, Pt, W and four nitrides, with no silicide or aluminide among them. They were listed beforehand, but the model was then changed after runs on closely related cycles, and a few weren't calculated. In rev-vdW-DF2 it grew the metal in 13 of 15 that did (7 if every adsorbate crowds every other, and 4 in RPBE), though two of those were only a Cu precursor's own decomposition. The count stayed at 13 until more of nitrogen's steps were added, which made it 14, but that came after these results had been seen, so the gain is no test. It grew the metal in just 2 of 12 more that had been set aside as poorer tests. It grew a conducting nitride in 2 of 10 that did, and only from 450 °C. Of 28 that gave an oxide, another nitride or nothing, it wrongly grew the conductor in 11 (4 with that crowding), and nothing in 14. With O₂ or O₃ as the only co-reactant, all 12 processes of Co, Cu, Ni and W really gave oxides, but it gave the metal in 7. It was off by a mean 122 K (23% of the absolute temperature; +89 K with its sign) in 11 lowest reported temperatures of growth, most of all on the nitrides, against 79 K for guessing their median. In 11 temperatures of decomposition, many only bounds and none on Cu or Ni, it was off by 264 K (51%; +264 K), or 135 K (26%; +84 K) with graphite, against 66 K. Those figures count as 650 °C the 2 that didn't grow below that, and the 7 that didn't decompose (1 with graphite).", "Against the tabulated enthalpies of 26 whole reactions of 12 precursors (halides, carbonyls and RuO₄), for each molecule of precursor, the mean absolute error was 1.57 eV (47% of the mean size) in rev-vdW-DF2, 1.59 (47%) in r²SCAN+rVV10, 1.94 (57%) in optB88-vdW and 1.76 (52%) in RPBE. Every one was too far uphill in every method, so the methods' spread doesn't show this error. VASP repeated three of them in all but RPBE, and was a further 0.05 to 0.36 eV uphill (2% to 13% of the error). In rev-vdW-DF2, 93 differences between them of over 0.3 eV (5.1 on average) were 15% off, and 95% had the right sign. So rev-vdW-DF2 missed our pass mark (0.5 eV and 15%). For 3 that burn two precursors' ligands, the mean absolute error was 5.53 eV (8.9% of the mean size) in rev-vdW-DF2, 4.46 (7.1%) in r²SCAN+rVV10, 5.67 (9.1%) in optB88-vdW and 4.88 (7.8%) in RPBE. So rev-vdW-DF2 missed our pass mark (the same).", "Against 15 barriers of small molecules on Ru, Rh, Ir and NiAl, derived from measurements (three are those of functionals that match molecular beams, one of them RPBE), the mean absolute error was 0.41 eV (46% of the mean size) in rev-vdW-DF2, 0.50 (55%) in r²SCAN+rVV10, 0.35 (39%) in optB88-vdW and 0.16 (18%) in RPBE. On average rev-vdW-DF2 put the 7 from the gas 0.56 eV (77%) too low, the 5 splittings on the surface 0.29 eV (31%) too low and the 3 recombinations 0.28 eV (22%) too high. In rev-vdW-DF2, 29 differences between them of over 0.2 eV (0.87 on average) were 58% off, and 86% had the right sign. So rev-vdW-DF2 missed our pass mark (0.2 eV and 25%, with differences under 50% off and 85% right in sign). RPBE met it. Trends between faces are barely tested. No measured case had a halogen, a precursor or a large ligand, or was on Mo or a silicide.", "Against 9 binding energies of H, O and small molecules on Ru, Rh and Ir, derived from measurements, the mean absolute error was 0.33 eV (29% of the mean size) in rev-vdW-DF2, 0.49 (43%) in r²SCAN+rVV10, 0.33 (29%) in optB88-vdW and 0.29 (25%) in RPBE. In rev-vdW-DF2, all of them were too strong. RPBE's error is mostly that of NH₃ and two alkanes, which it binds too weakly or not at all. In rev-vdW-DF2, 7 differences between them of over 0.2 eV (0.61 on average) were 25% off, and 100% had the right sign. So rev-vdW-DF2 missed our pass mark (0.2 eV and 25%, with differences under 50% off and 85% right in sign). Trends between faces are barely tested. No measured case had a halogen, a precursor or a large ligand, or was on Mo or a compound."], "this_network": {"fragments": 72, "steps": {"with a saddle": 99, "with no saddle on their lowest proposed path": 1, "with an estimated top": 11, "dropped, since a fragment of theirs falls apart by itself": 1}, "layers": 15}, "how_steps_are_given": "Each functional's list is the reaction energy and the barrier (electronic, in eV), and log10 of the rate constant per second at 200, 300 and 400 °C. All are for the bare face, and count from reactants that lie apart, so crowding changes them. A rate is the constant times each reactant's coverage, and a landing's is for one site at its dose's pressure. The bonds and the prefactor are rev-vdW-DF2's, and the prefactor goes with the electronic barrier at 300 °C. The lists of fastest steps rank only scissions, chosen transfers and desorption, and not additions or most other reverse steps, which may be faster.", "cycle": {"simulation": "rev-vdW-DF2's at 50 °C", "outcome": "growth, with solid AlCl3 favoured; the co-reactant by itself, from the clean face, goes on depositing its own metal", "its last cycle's balance for each W atom, to two figures, without traces but with side reactions, which an endless supply of gas can make huge": "1.7 AlH3(N(CH3)3)(g) + WCl5(g) → W(s) + 1.7 AlCl3(g) + 1.7 N(CH3)3(g) + 2.5 H2(g)", "doubt": "For its gases to leave at 50 °C, the model's crowding has to weaken their binding: AlCl3's by at least 1.3 eV. On a real face they may stay, or react in another way.", "route": "One closed route along that cycle's net flows, for one unit of W. Others run beside it, so its net reaction needn't be the balance.", "net": {"reaction": "5/3 AlH3(N(CH3)3)(g) + WCl5(g) → W(s) + 5/3 AlCl3(g) + 5/3 N(CH3)3(g) + 5/2 H2(g)", "electronic energy, and free energy at 200, 300 and 400 °C with each gas at 1 bar, in eV": {"rev-vdW-DF2": [-4.27, -6.24, -6.62, -7.0], "r²SCAN+rVV10": [-4.39, -6.36, -6.74, -7.13], "optB88-vdW": [-4.02, -5.99, -6.37, -6.76], "RPBE": [-4.63, -6.6, -6.97, -7.36]}, "agreement": "The functionals agree on the sign at 300 °C, where they differ by up to 0.60 eV, or 9% of its mean size.", "by_other_methods": {"about": "Enthalpy at 298 K, partly from measurement. The gases and the solid's free atoms are in each method, in Gaussians, with rev-vdW-DF2's vibrations. The atoms condense by their elements' measured enthalpies of sublimation (CRC Handbook, 2000), and a compound forms from its elements in rev-vdW-DF2. It has no spin–orbit coupling, whose lowering of a heavy atom would put deposition further downhill. No rate or simulation uses it. Against the tabulated enthalpies of 12 reductions of gaseous halides and oxides by H₂, the mean absolute error was 0.46 eV (20% of the mean size) in ωB97M-V, 0.55 (23%) in ωB97M(2) and 0.35 (15%) in CCSD(T). So ωB97M-V missed our pass mark (0.5 eV and 15%). On the 26 reactions by which the slabs' methods were checked, the mean absolute error was 0.72 eV (21% of the mean size) in ωB97M-V, 0.85 (25%) in ωB97M(2) and 0.32 (9.4%) in CCSD(T). On the 3 that burn ligands, the mean absolute error was 1.68 eV (2.7% of the mean size) in ωB97M-V, 1.68 (2.7%) in ωB97M(2) and 0.32 (2.1%) in CCSD(T) (on the 1 that gave a value). No scored case had Rh or Ir.", "enthalpy_at_25_°C_eV": {"CCSD(T)": -5.17, "ωB97M-V": -5.25, "ωB97M(2)": -4.66}}}, "doses": [{"dose": "WCl5", "sum": "WCl5(g) + 5/3 Al(N(CH3)3)* → W(s) + 5/3 AlCl3(g) + 5/3 N(CH3)3(g)", "steps": [{"step": "WCl5(g) → WCl5*", "rev-vdW-DF2": [-5.7, 0.0, 3.6, 3.6, 3.6], "r²SCAN+rVV10": [-6.14, 0.0, 3.6, 3.6, 3.6], "optB88-vdW": [-5.54, 0.0, 3.6, 3.6, 3.6], "RPBE": [-3.6, 0.0, 3.6, 3.6, 3.6]}, {"step": "Al(N(CH3)3)* → Al* + N(CH3)3*", "times": "5/3", "rev-vdW-DF2": [0.31, 1.0, 3.0, 4.8, 6.0], "r²SCAN+rVV10": [0.4, 1.18, 1.1, 3.2, 4.7], "optB88-vdW": [0.3, 0.98, 3.3, 5.0, 6.2], "RPBE": [0.8, 1.14, 1.5, 3.6, 5.0], "bonds_at_the_saddle": "Al–N 3.17 Å", "log10_prefactor": 13.6}, {"step": "WCl5* + Al* → WCl4* + AlCl*", "note": "Its top isn't a converged saddle, but is held where a learned potential's was.", "rev-vdW-DF2": [-0.71, 0.06, 11.9, 12.0, 12.1], "r²SCAN+rVV10": [-0.76, 0.18, 10.6, 10.9, 11.1], "optB88-vdW": [-0.76, 0.03, 12.1, 12.2, 12.2], "RPBE": [-0.99, 0.08, 11.6, 11.8, 11.9], "log10_prefactor": 12.5}, {"step": "WCl4* → WCl3* + Cl*", "note": "In DFT further bonds parted beyond its top.", "rev-vdW-DF2": [-0.52, 0.02, 12.6, 12.6, 12.6], "r²SCAN+rVV10": [-0.58, 0.0, 12.8, 12.8, 12.8], "optB88-vdW": [-0.53, 0.03, 12.5, 12.5, 12.6], "RPBE": [-0.84, 0.07, 12.1, 12.2, 12.3], "bonds_at_the_saddle": "W–Cl 2.79 Å", "log10_prefactor": 12.8}, {"step": "N(CH3)3* → N(CH3)3(g)", "times": "5/3", "rev-vdW-DF2": [1.23, 1.23, 4.6, 6.7, 8.1], "r²SCAN+rVV10": [1.43, 1.43, 2.5, 5.0, 6.7], "optB88-vdW": [1.28, 1.28, 4.1, 6.3, 7.8], "RPBE": [0.17, 0.17, 13.0, 13.1, 13.1], "log10_prefactor": 17.5}, {"step": "WCl3* → WCl2* + Cl*", "rev-vdW-DF2": [-0.89, 0.41, 8.5, 9.3, 9.8], "r²SCAN+rVV10": [-1.0, 0.43, 8.3, 9.1, 9.6], "optB88-vdW": [-0.84, 0.41, 8.5, 9.3, 9.8], "RPBE": [-0.68, 0.56, 6.9, 7.9, 8.6], "bonds_at_the_saddle": "W–Cl 2.46 Å", "log10_prefactor": 12.8}, {"step": "WCl2* → WCl* + Cl*", "rev-vdW-DF2": [0.08, 0.74, 5.3, 6.7, 7.7], "r²SCAN+rVV10": [-0.05, 0.8, 4.7, 6.2, 7.3], "optB88-vdW": [0.09, 0.75, 5.3, 6.7, 7.7], "RPBE": [-0.1, 0.79, 4.8, 6.3, 7.3], "bonds_at_the_saddle": "W–Cl 3.09 Å", "log10_prefactor": 13.2}, {"step": "WCl* → W* + Cl*", "rev-vdW-DF2": [-0.03, 0.47, 7.5, 8.4, 9.0], "r²SCAN+rVV10": [-0.03, 0.55, 6.6, 7.6, 8.3], "optB88-vdW": [0.03, 0.49, 7.3, 8.2, 8.8], "RPBE": [0.32, 0.77, 4.3, 5.7, 6.7], "bonds_at_the_saddle": "W–Cl 2.92 Å", "log10_prefactor": 12.5}, {"step": "Al* + Cl* → AlCl*", "times": "2/3", "note": "Its top is the highest of several saddles.", "rev-vdW-DF2": [0.16, 0.56, 7.0, 8.1, 8.8], "r²SCAN+rVV10": [0.2, 0.69, 5.6, 6.9, 7.8], "optB88-vdW": [0.08, 0.55, 7.2, 8.2, 8.9], "RPBE": [-0.25, 0.58, 6.9, 8.0, 8.7], "bonds_at_the_saddle": "Al–Cl 2.56 Å", "log10_prefactor": 13.0}, {"step": "AlCl* + Cl* → AlCl2*", "times": "5/3", "rev-vdW-DF2": [0.63, 0.67, 5.9, 7.1, 8.0], "r²SCAN+rVV10": [0.74, 0.79, 4.6, 6.0, 7.1], "optB88-vdW": [0.59, 0.61, 6.5, 7.6, 8.4], "RPBE": [0.81, 0.81, 4.2, 5.7, 6.9], "bonds_at_the_saddle": "Al–Cl 2.55 Å", "log10_prefactor": 13.0}, {"step": "AlCl2* + Cl* → AlCl3*, with no saddle by assumption", "times": "5/3", "note": "Many starts of AlCl3* fell apart as they relaxed on the learned potential PET-MAD, so the simulation lets it split and rejoin with no saddle, beside any path that has one. DFT didn't test that.", "reaction_energy_eV": {"rev-vdW-DF2": 0.33, "r²SCAN+rVV10": 0.37, "optB88-vdW": 0.22, "RPBE": 0.01}}, {"step": "AlCl3* → AlCl3(g)", "times": "5/3", "rev-vdW-DF2": [2.45, 2.45, -9.1, -4.7, -1.7], "r²SCAN+rVV10": [2.73, 2.73, -12.1, -7.2, -3.8], "optB88-vdW": [2.43, 2.43, -8.8, -4.5, -1.5], "RPBE": [1.43, 1.43, 1.9, 4.3, 6.0], "log10_prefactor": 16.9}, {"step": "W* → W(s)", "reaction_energy_eV": {"rev-vdW-DF2": -1.3, "r²SCAN+rVV10": -1.36, "optB88-vdW": -1.22, "RPBE": -1.2}}]}, {"dose": "AlH3(N(CH3)3)", "sum": "5/3 AlH3(N(CH3)3)(g) → 5/3 Al(N(CH3)3)* + 5/2 H2(g)", "steps": [{"step": "AlH3(N(CH3)3)(g) → AlH3(N(CH3)3)*", "times": "5/3", "rev-vdW-DF2": [-3.84, 0.0, 4.9, 4.9, 4.9], "r²SCAN+rVV10": [-4.42, 0.0, 4.9, 4.9, 4.9], "optB88-vdW": [-3.68, 0.0, 4.9, 4.9, 4.9], "RPBE": [-2.93, 0.0, 4.9, 4.9, 4.9]}, {"step": "AlH3(N(CH3)3)* → AlH2(N(CH3)3)* + H*, with no saddle by assumption", "times": "5/3", "note": "Many starts of AlH3(N(CH3)3)* fell apart as they relaxed on the learned potential PET-MAD, so the simulation lets it split and rejoin with no saddle, beside any path that has one. DFT didn't test that.", "reaction_energy_eV": {"rev-vdW-DF2": -0.12, "r²SCAN+rVV10": -0.17, "optB88-vdW": -0.09, "RPBE": -0.15}}, {"step": "AlH2(N(CH3)3)* → AlH(N(CH3)3)* + H*", "times": "5/3", "rev-vdW-DF2": [-0.17, 0.11, 12.5, 12.7, 12.8], "r²SCAN+rVV10": [-0.25, 0.09, 12.8, 12.9, 13.0], "optB88-vdW": [-0.13, 0.15, 12.2, 12.4, 12.6], "RPBE": [-0.22, 0.11, 12.6, 12.7, 12.9], "bonds_at_the_saddle": "Al–H 1.97 Å", "log10_prefactor": 13.7}, {"step": "AlH(N(CH3)3)* → Al(N(CH3)3)* + H*", "times": "5/3", "rev-vdW-DF2": [-0.19, 0.1, 12.6, 12.7, 12.8], "r²SCAN+rVV10": [-0.26, 0.09, 12.7, 12.8, 12.9], "optB88-vdW": [-0.15, 0.12, 12.4, 12.5, 12.7], "RPBE": [-0.22, 0.12, 12.4, 12.6, 12.7], "bonds_at_the_saddle": "Al–H 2.13 Å", "log10_prefactor": 13.6}, {"step": "2 H* → H2*", "times": "5/2", "rev-vdW-DF2": [1.03, 1.07, 2.5, 4.6, 6.0], "r²SCAN+rVV10": [1.21, 1.23, 0.6, 3.0, 4.8], "optB88-vdW": [1.0, 1.05, 2.8, 4.7, 6.1], "RPBE": [1.01, 1.06, 2.7, 4.7, 6.1], "bonds_at_the_saddle": "H–H 1.05 Å", "log10_prefactor": 14.0}, {"step": "H2* → H2(g)", "times": "5/2", "rev-vdW-DF2": [0.43, 0.43, 10.3, 11.0, 11.5], "r²SCAN+rVV10": [0.58, 0.58, 8.8, 9.7, 10.4], "optB88-vdW": [0.37, 0.37, 11.0, 11.5, 11.9], "RPBE": [0.25, 0.25, 12.2, 12.6, 12.8], "log10_prefactor": 14.8}]}]}, "competing_reactions": {"fastest_steps_of_each_reactant_and_ligand": {"WCl5*": [{"step": "WCl5* → WCl4* + Cl*, with no saddle by assumption", "note": "Many starts of WCl5* fell apart as they relaxed on the learned potential PET-MAD, so the simulation lets it split and rejoin with no saddle, beside any path that has one. DFT didn't test that.", "reaction_energy_eV": {"rev-vdW-DF2": -0.87, "r²SCAN+rVV10": -0.96, "optB88-vdW": -0.84, "RPBE": -0.74}}, {"step": "WCl5* + Al* → WCl4* + AlCl*", "values": "as above"}, {"step": "WCl5* → WCl4* + Cl*", "rev-vdW-DF2": [-0.87, 0.1, 11.7, 11.9, 12.0], "r²SCAN+rVV10": [-0.96, 0.07, 12.1, 12.2, 12.3], "optB88-vdW": [-0.84, 0.11, 11.6, 11.8, 12.0], "RPBE": [-0.74, 0.13, 11.4, 11.6, 11.8], "bonds_at_the_saddle": "W–Cl 2.78 Å", "log10_prefactor": 12.8}, {"step": "WCl5* → WCl5(g)", "rev-vdW-DF2": [5.7, 5.7, -41.7, -31.3, -24.0], "r²SCAN+rVV10": [6.14, 6.14, -46.4, -35.2, -27.3], "optB88-vdW": [5.54, 5.54, -40.0, -29.9, -22.8], "RPBE": [3.6, 3.6, -19.3, -12.8, -8.3], "log10_prefactor": 18.8}], "AlH3(N(CH3)3)*": [{"step": "AlH3(N(CH3)3)* → AlH2(N(CH3)3)* + H*", "rev-vdW-DF2": [-0.12, 0.09, 12.4, 12.6, 12.7], "r²SCAN+rVV10": [-0.17, 0.09, 12.5, 12.6, 12.7], "optB88-vdW": [-0.09, 0.11, 12.2, 12.4, 12.5], "RPBE": [-0.15, 0.1, 12.3, 12.5, 12.6], "bonds_at_the_saddle": "Al–H 2.06 Å", "log10_prefactor": 13.4}, {"step": "AlH3(N(CH3)3)* → AlH3* + N(CH3)3*", "rev-vdW-DF2": [0.52, 1.43, -1.2, 1.3, 3.1], "r²SCAN+rVV10": [0.62, 1.56, -2.6, 0.2, 2.1], "optB88-vdW": [0.48, 1.43, -1.2, 1.3, 3.1], "RPBE": [0.79, 1.56, -2.5, 0.2, 2.1], "bonds_at_the_saddle": "Al–N 3.14 Å", "log10_prefactor": 13.9}, {"step": "AlH3(N(CH3)3)* → AlH3(N(CH3)3)(g)", "rev-vdW-DF2": [3.84, 3.84, -22.2, -15.3, -10.5], "r²SCAN+rVV10": [4.42, 4.42, -28.4, -20.4, -14.8], "optB88-vdW": [3.68, 3.68, -20.6, -14.0, -9.3], "RPBE": [2.93, 2.93, -12.6, -7.3, -3.7], "log10_prefactor": 18.4}], "N(CH3)3*": [{"step": "N(CH3)3* → CH3N(CH2)CH3* + H*", "rev-vdW-DF2": [-0.84, 0.56, 8.0, 8.8, 9.4], "r²SCAN+rVV10": [-1.06, 0.55, 8.1, 8.9, 9.4], "optB88-vdW": [-0.69, 0.66, 7.0, 8.0, 8.6], "RPBE": [-0.64, 0.7, 6.5, 7.6, 8.3], "bonds_at_the_saddle": "C–H 1.47 Å", "log10_prefactor": 13.7}, {"step": "N(CH3)3* → N(CH3)3(g)", "values": "as above"}]}, "the_precursor_alone": {"about": "One dose and purge of the precursor on the clean face at 400 °C, in rev-vdW-DF2's simulation.", "gases_given_off_less_taken_up_per_nm2": {"WCl5(g)": -5.9, "WCl4(g)": 4.0, "Cl2(g)": 1.4}, "left_on_each_nm2": {"Cl*": 10}, "doubt": "For its gases to leave at 400 °C, the model's crowding has to weaken their binding: WCl4's by at least 2.8 eV and Cl2's by at least 3.4 eV. On a real face they may stay, or react in another way.", "one_of_its_routes": "WCl5(g) → WCl4(g) + Cl*", "steps": [{"step": "WCl5(g) → WCl5*", "values": "as above"}, {"step": "WCl5* → WCl4* + Cl*, with no saddle by assumption", "values": "as above"}, {"step": "WCl4* → WCl4(g)", "rev-vdW-DF2": [5.45, 5.45, -38.6, -28.6, -21.7], "r²SCAN+rVV10": [5.6, 5.6, -40.1, -29.9, -22.8], "optB88-vdW": [5.3, 5.3, -36.9, -27.3, -20.5], "RPBE": [3.36, 3.36, -16.3, -10.2, -6.0], "log10_prefactor": 19.3}]}, "by_thermodynamics": {"about": "Each reactant's most favourable overall reaction by itself or with the film, whatever its rate, among the calculated solids and this network's gases, by rev-vdW-DF2's free energy at 300 °C.", "WCl5": "none", "AlH3(N(CH3)3)": {"reaction": "3 W(s) + AlH3(N(CH3)3)(g) → AlN(s) + 3 WC(s) + 6 H2(g)", "electronic energy, and free energy at 200, 300 and 400 °C with each gas at 1 bar, in eV": {"rev-vdW-DF2": [-3.21, -6.76, -7.28, -7.81], "r²SCAN+rVV10": [-3.03, -6.58, -7.1, -7.63], "optB88-vdW": [-3.17, -6.72, -7.24, -7.77], "RPBE": [-1.87, -5.41, -5.94, -6.47]}, "agreement": "The functionals agree on the sign at 300 °C, where they differ by up to 1.34 eV, or 19% of its mean size."}}, "decomposition_in_the_gas": {"method": "Single points in Gaussian bases in our DFT code, on PBE0-D3(BJ) structures, for the single steps that a search with the learned potential OrbMol-v2 found likeliest. Saddles have transition-state theory's rates, and bonds that break without one a ceiling, from rejoining at every collision. The rates are for 10 Pa of the vapour in 100 Pa of N2, and are forward ones alone, so less is lost where the products rejoin. Surfaces, chains and routes of several steps aren't counted, and can be far faster. Against 5 measured rates of silanes' and aluminium alkyls' eliminations at high pressure, the rates were off by a mean factor of 18.1 in ωB97M-V, 19.8 in PBE0-D3(BJ) and 86.0 in r²SCAN-D4. As free-energy barriers, in ωB97M-V, 8 differences between them of over 0.2 eV (0.68 on average) were 29% off, and 100% had the right sign. So ωB97M-V missed our pass mark (tenfold, with differences under 50% off and 85% right in sign). No transition metal's rate was checked, nor the slowing at low pressure. These rates aren't in the simulation.", "WCl5": {"fastest_at_400_°C": "WCl5 → WCl4 + Cl", "log10 of a ceiling on the calculated channels' forward rate per second at 200, 300 and 400 °C": {"ωB97M-V": [-11.3, -6.5, -3.4], "PBE0-D3(BJ)": [-12.7, -7.7, -4.2], "r²SCAN-D4": [-14.1, -8.8, -5.2], "ωB97M(2)": [-12.9, -7.8, -4.4], "CCSD(T)": [-11.7, -6.9, -3.6]}}, "AlH3(N(CH3)3)": {"fastest_at_400_°C": "AlH3(N(CH3)3) → AlH3 + N(CH3)3", "log10 of a ceiling on the calculated channels' forward rate per second at 200, 300 and 400 °C": {"ωB97M-V": [2.3, 4.2, 5.3], "PBE0-D3(BJ)": [2.3, 4.2, 5.3], "r²SCAN-D4": [2.0, 4.1, 5.2], "ωB97M(2)": [2.2, 4.2, 5.3], "CCSD(T)": [2.1, 4.1, 5.3]}}}}, "simulated_growth": {"about": "Simulated every 25 °C. Growth is the metal's atoms a nm² in the last cycle, and counts from 0.15. It's unlimited, as in chemical vapour deposition, if it's over 30 or if a dose of the precursor by itself still deposits over a quarter as much after 200 to 1,900 s of it, on the shared steps, which lack any traps or routes that this cycle's add. That deposit may then still be changing, by tenfold or more. What one reactant deposits otherwise is named at about that share, and etching is a net loss of the metal. Such rates assume an endless supply of gas. Self-limited growth needn't be saturated, since the cycle may clear the residues that stop a reactant by itself. A window is where growth is self-limited, the metal's share of the deposit is within 9 at.% of the film's, the precursor doesn't go on depositing with its residues, and no foreign solid is named. One is named only if it's favoured at the end of every dose (in unlimited growth, of the precursor's), among the elements and the incomplete set of compounds, nearly all binary, that were calculated. The face also has to hold over one atom a nm² of each of its foreign elements, even if only in whole ligands, so a solid may be favoured within a window too. Of several, the one that gains most for each of its atoms is named, though another may be more stable. Where the cycles swing, and no solid passes that test in all of them, one that passes it in over half of them is named. All four functionals put every checked deposition from a halide, a carbonyl or RuO4 too far uphill, by about half of its enthalpy's mean size, so a lack of growth, or etching, may be false even where they agree.", "doubt": "AlCl or AlCl3 or WCl4 leaves as fast as its vapour pressure in the model allows at 125 and 175 to 250 °C in rev-vdW-DF2; 75 to 100 and 275 to 400 °C in r²SCAN+rVV10; 50 to 75 and 150 to 225 °C in optB88-vdW. That rate is an upper bound, and the pressure can be several powers of ten off, so any etching, onset or end of growth there is unsure. At 175 °C in rev-vdW-DF2; 300 °C in r²SCAN+rVV10; 175 °C in optB88-vdW the cycles don't settle, but swing, and their mean is given. Such swings need the model's uniform layer, and may not be real. Whether rev-vdW-DF2 has a window rests on which adsorbates are assumed to crowd each other.", "rev-vdW-DF2": {"outcomes": {"50 °C": "growth, with solid AlCl3 favoured; the co-reactant by itself, from the clean face, goes on depositing its own metal", "75 °C": "growth, with solid WC favoured; the co-reactant by itself, from the clean face, goes on depositing its own metal", "100 to 150 °C": "no growth of W, with solid AlN favoured; the co-reactant by itself, from the clean face, goes on depositing its own metal", "175 °C": "no growth of W, with solid WC favoured; the co-reactant by itself, from the clean face, goes on depositing its own metal", "200 °C": "the cycles deposit an excess of the co-reactant's metal, with solid WC favoured; the co-reactant by itself, from the clean face, goes on depositing its own metal", "225 to 650 °C": "the cycles deposit an excess of the co-reactant's metal, off the film's composition, with solid WC favoured; the co-reactant by itself, from the clean face, goes on depositing its own metal"}, "°C": [100, 150, 200, 250, 300, 350, 400], "W in a cycle": [0, 0, 0.14, 9.6, 5.9, 10, 12], "Al in a cycle": [0, -0.03, 510, 290000, 1900000, 8600000, 11000000], "W from the precursor alone": [0, 0, 0, 0, 0, 0, 0], "atoms from AlH3(N(CH3)3) alone, in one dose after a long exposure of the clean face": [31, 1400, 23000, 180000, 1300000, 8500000, 11000000], "still_changing_in_the_last_cycle": "225 and 275 to 300 °C", "where_the_layer_swings_from_cycle_to_cycle_so_that_the_last_ones'_mean_is_given": "175 °C"}, "r²SCAN+rVV10": {"outcomes": {"50 °C": "no growth of W, with solid AlCl3 favoured", "75 °C": "no growth of W", "100 °C": "no growth of W; the co-reactant by itself, from the clean face, goes on depositing its own metal", "125 °C": "no growth of W, with solid WC favoured; the co-reactant by itself, from the clean face, goes on depositing its own metal", "150 °C": "growth, with solid WC favoured; the co-reactant by itself, from the clean face, goes on depositing its own metal", "175 °C": "no growth of W, with solid AlN favoured; the co-reactant by itself, from the clean face, goes on depositing its own metal", "200 to 250 °C": "no growth of W, with solid C favoured; the co-reactant by itself, from the clean face, goes on depositing its own metal", "275 °C": "no growth of W, with solid WC favoured; the co-reactant by itself, from the clean face, goes on depositing its own metal", "300 °C": "the cycles deposit an excess of the co-reactant's metal, with solid Al4C3 favoured; the co-reactant by itself, from the clean face, goes on depositing its own metal", "325 °C": "the cycles deposit an excess of the co-reactant's metal, off the film's composition, with solid Al4C3 favoured; the co-reactant by itself, from the clean face, goes on depositing its own metal", "350 °C": "the cycles deposit an excess of the co-reactant's metal, with solid WC favoured; the co-reactant by itself, from the clean face, goes on depositing its own metal", "375 to 650 °C": "the cycles deposit an excess of the co-reactant's metal, off the film's composition, with solid WC favoured; the co-reactant by itself, from the clean face, goes on depositing its own metal"}, "°C": [100, 150, 200, 250, 300, 350, 400], "W in a cycle": [0.14, 0.98, 0, 0, 0.038, 0.057, 9.2], "Al in a cycle": [0, 0, 0, -0.0081, 240, 110000, 1600000], "W from the precursor alone": [0, 0, 0, 0, 0, 0, 0], "atoms from AlH3(N(CH3)3) alone, in one dose after a long exposure of the clean face": [0.28, 8.5, 300, 4400, 35000, 260000, 1600000], "still_changing_in_the_last_cycle": "325 to 350 and 400 °C", "where_the_layer_swings_from_cycle_to_cycle_so_that_the_last_ones'_mean_is_given": "300 °C", "at_125_°C_where_the_cycles_give_no_growth": {"left_on_each_nm2": {"H*": 13, "Cl*": 7.4, "Al(N(CH3)3)*": 2.6, "Al*": 1.1}, "most_limiting_step": "Al(N(CH3)3)* → Al* + N(CH3)3*, in the dose and purge of AlH3(N(CH3)3). Its barrier on the bare face is 1.18 eV. Made ten times faster both ways, it raises the growth a few cycles later from 8.9e-05 to 0.3, the most of 11 tried that pile up no residue. Over the last 20 of 200 more cycles the mean growth is 0.3 with that haste, and 8.9e-05 without."}}, "optB88-vdW": {"outcomes": {"50 °C": "growth, with solid AlCl3 favoured; the co-reactant by itself, from the clean face, goes on depositing its own metal", "75 °C": "growth, with solid WC favoured; the co-reactant by itself, from the clean face, goes on depositing its own metal", "100 to 150 °C": "no growth of W, with solid AlN favoured; the co-reactant by itself, from the clean face, goes on depositing its own metal", "175 °C": "growth, off the film's composition, with solid AlN favoured; the co-reactant by itself, from the clean face, goes on depositing its own metal", "200 to 225 °C": "the cycles deposit an excess of the co-reactant's metal, off the film's composition, with solid Al4C3 favoured; the co-reactant by itself, from the clean face, goes on depositing its own metal", "250 to 275 °C": "the cycles deposit an excess of the co-reactant's metal, off the film's composition, with solid WC favoured; the co-reactant by itself, from the clean face, goes on depositing its own metal", "300 to 650 °C": "the cycles deposit an excess of the co-reactant's metal, off the film's composition, with solid C favoured; the co-reactant by itself, from the clean face, goes on depositing its own metal"}, "°C": [100, 150, 200, 250, 300, 350, 400], "W in a cycle": [0, 0.019, 0.37, 11, 7.3, 8.1, 12], "Al in a cycle": [0, -0.12, 1500, 450000, 3000000, 11000000, 11000000], "W from the precursor alone": [0.0057, 0.015, 0, 0, 0, 0, 0], "atoms from AlH3(N(CH3)3) alone, in one dose after a long exposure of the clean face": [63, 2600, 41000, 280000, 1900000, 11000000, 11000000], "still_changing_in_the_last_cycle": "150 °C", "where_the_layer_swings_from_cycle_to_cycle_so_that_the_last_ones'_mean_is_given": "175 °C"}, "RPBE": {"outcomes": {"50 °C": "no growth of W, with solid AlCl3 favoured", "75 °C": "no growth of W", "100 to 125 °C": "no growth of W; the co-reactant by itself, from the clean face, goes on depositing its own metal", "150 °C": "the cycles deposit an excess of the co-reactant's metal; the co-reactant by itself, from the clean face, goes on depositing its own metal", "175 to 325 °C": "the cycles deposit an excess of the co-reactant's metal, off the film's composition; the co-reactant by itself, from the clean face, goes on depositing its own metal", "350 to 525 °C": "the cycles deposit an excess of the co-reactant's metal, off the film's composition, with solid WC favoured; the co-reactant by itself, from the clean face, goes on depositing its own metal", "550 to 650 °C": "etching, with solid WC favoured; the co-reactant by itself, from the clean face, goes on depositing its own metal"}, "°C": [100, 150, 200, 250, 300, 350, 400], "W in a cycle": [0, 0.037, 0.59, 4.6, 8.0, 14, 14], "Al in a cycle": [0, 13, 1200, 14000, 110000, 700000, 3300000], "W from the precursor alone": [0, 0, 0, 0, 0, -0.014, -0.4], "atoms from AlH3(N(CH3)3) alone, in one dose after a long exposure of the clean face": [1.0, 51, 1200, 14000, 110000, 730000, 3300000], "still_changing_in_the_last_cycle": "525 °C", "at_125_°C_where_the_cycles_give_no_growth": {"left_on_each_nm2": {"Al*": 7.1, "Cl*": 3.6, "H*": 2.3, "AlCl*": 2.0}, "most_limiting_step": "WCl* → W* + Cl*, in the dose and purge of WCl5. Its barrier on the bare face is 0.77 eV. Made ten times faster both ways, it raises the growth a few cycles later from 0.094 to 0.46, the most of 10 tried that pile up no residue. Over the last 20 of 200 more cycles the mean growth is 0.46 with that haste, and 0.094 without. It makes a bare adatom, which real growth may not need."}}, "rev-vdW-DF2, if every adsorbate crowds every other": {"50 to 100 °C": "no growth of W", "125 °C": "self-limited growth", "150 to 175 °C": "no growth of W, with solid WCl4 favoured", "200 to 275 °C": "no growth of W, with solid WCl3 favoured", "300 to 325 °C": "no growth of W", "350 to 650 °C": "self-limited growth"}, "rev-vdW-DF2, if a metal atom can join or leave the film with one halogen, as at a kink": {"50 °C": "growth, with solid AlCl3 favoured; the co-reactant by itself, from the clean face, goes on depositing its own metal", "75 °C": "growth, with solid WC favoured; the co-reactant by itself, from the clean face, goes on depositing its own metal", "100 to 125 °C": "no growth of W, with solid AlN favoured; the co-reactant by itself, from the clean face, goes on depositing its own metal", "150 °C": "growth, off the film's composition, with solid WC favoured; the co-reactant by itself, from the clean face, goes on depositing its own metal", "175 °C": "no growth of W, with solid WC favoured; the co-reactant by itself, from the clean face, goes on depositing its own metal", "200 to 650 °C": "the cycles deposit an excess of the co-reactant's metal, off the film's composition, with solid WC favoured; the co-reactant by itself, from the clean face, goes on depositing its own metal"}}, "one_simulated_cycle": {"about": "Cycle 10 of rev-vdW-DF2's simulation at 50 °C, on each nm². Only the largest amounts are given.", "doses": [{"dose": "WCl5", "gases_given_off_less_taken_up": {"H2(g)": 0.79, "AlCl3(g)": 0.72, "WCl5(g)": -0.68, "N(CH3)3(g)": 0.41}, "left_after_its_purge": {"H*": 14, "WCl5*": 2.9, "Al(N(CH3)3)*": 2.5, "WCl3*": 0.48, "AlCl3*": 0.41, "AlH(N(CH3)3)*": 0.38}}, {"dose": "AlH3(N(CH3)3)", "gases_given_off_less_taken_up": {"AlH3(N(CH3)3)(g)": -1.1, "H2(g)": 0.9, "N(CH3)3(g)": 0.72, "AlCl3(g)": 0.41}, "left_after_its_purge": {"H*": 14, "WCl5*": 3.0, "Al(N(CH3)3)*": 2.6, "AlH3(N(CH3)3)*": 0.53, "Al*": 0.49, "AlH(N(CH3)3)*": 0.3}}]}, "simulated_window_up_to_400_°C": {"rev-vdW-DF2": "none", "r²SCAN+rVV10": "none", "optB88-vdW": "none", "RPBE": "none", "agreement": "No functional has one.", "rev-vdW-DF2, if every adsorbate crowds every other": "125 and 350 to 400 °C", "rev-vdW-DF2, if a metal atom can join or leave the film with one halogen, as at a kink": "none"}}